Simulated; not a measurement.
{"formula": "Ba3Zn2In4", "space_group": "C2/m", "property": "electric field gradients and quadrupole couplings", "method": {"name": "r²SCAN", "program": "dft", "known_error": "In our tests on 74 crystals, 83 quadrupole couplings of various elements lay typically 10% from the measured ones, and within 25% four times in five, though small ones can be far off."}, "notes": ["The gradients are for atoms at rest. Vzz is the tensor's principal value of largest size. A coupling is the size of eQVzz/h, for the isotope's tabulated quadrupole moment Q (Stone, IAEA, INDC(NDS)-0833, 2021). A site's number counts its element's sites in the structure's order.", "Spin–orbit coupling is left out, which can move the gradients at and beside In. In our tests it moved some heavy elements' by next to nothing, and Bi's in Bi₂Se₃ by over half."], "caution": "Some of these results are doubtful; see the notes after them.", "structure": {"cell": {"a": 12.146, "b": 5.04, "c": 9.83, "beta": 110.47}, "sites": [["Ba", "2a", 0, 0, 0], ["Ba", "4i", 0.3204, 0, 0.3511], ["Zn", "4i", 0.4071, 0, 0.7328], ["In", "4i", 0.0193, 0, 0.354], ["In", "4i", 0.2565, 0, 0.9139]], "relaxed_in": "r²SCAN", "starting_structure": "a calculated one from the Alexandria database"}, "values": {"sites": {"Ba1": {"Vzz_1e21_V_per_m2": -5.48, "asymmetry": 0.73, "isotope": "137Ba", "quadrupole_coupling_size_MHz": 31.3, "highest_NQR_line_MHz": 17.0}, "Ba2": {"Vzz_1e21_V_per_m2": 3.48, "asymmetry": 0.6, "isotope": "137Ba", "quadrupole_coupling_size_MHz": 19.9, "highest_NQR_line_MHz": 10.5}, "Zn": {"Vzz_1e21_V_per_m2": 10.8, "asymmetry": 0.12, "isotope": "67Zn", "quadrupole_coupling_size_MHz": 31.9, "highest_NQR_line_MHz": 9.55}, "In1": {"Vzz_1e21_V_per_m2": 5.07, "asymmetry": 0.59, "Vzz_axis": "at 86° to its shortest bond (to Zn)", "isotope": "115In", "quadrupole_coupling_size_MHz": 94.7, "highest_NQR_line_MHz": 15.3}, "In2": {"Vzz_1e21_V_per_m2": 8.12, "asymmetry": 0.11, "Vzz_axis": "at 80° to its shortest bond (to Zn)", "isotope": "115In", "quadrupole_coupling_size_MHz": 152, "highest_NQR_line_MHz": 25.2}}}, "ground_state": {"method": "r²SCAN", "program": "dft", "energy_above_hull_meV_per_atom": 41, "magnetic_order": "none"}, "notes_on_the_results": {"notes": ["By Löwdin's projections, In1's p orbital along the axis of Vzz holds 0.75 electrons, and the two across it 0.87 each on average; In2's p orbital along the axis of Vzz holds 0.67 electrons, and the two across it 0.79 each on average. These counts move charge from anions to cations, so they compare only between sites with like neighbours, and to about 0.03 electron. In our tests an imbalance of under 0.2 electron followed the gradient poorly.", "At Ba1, Ba2 and Zn, a coarser mesh of k-points may change the gradient by up to a quarter, or by 0.04 × 10²¹ V/m² where it is small."]}, "run_times": {"this_property": ["r²SCAN single point with electric field gradients, 2 runs (9 atoms): 20 s (768 k-points) and 35 s (1,512 k-points) on 16 vCPUs (AMD EPYC).", "r²SCAN single point (9 atoms, 375 k-points): 18 s on 16 vCPUs (AMD EPYC).", "Together these used 19 vCPU-minutes."]}}